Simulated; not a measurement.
{"formula": "CuInSnSe4", "space_group": "I-4", "property": "refractive index and optical absorption", "method": {"name": "r²SCAN+rVV10 by independent particles, moved to HSE06's gap, without excitons, local fields, phonons or spin–orbit coupling", "program": "dft", "known_error": "In our tests on 54 crystals with direct gaps over 1.2 eV, it missed the refractive index measured below the gap by 3% on average, while Abbe numbers were about a quarter too high, and absorption near the edge was often only half the measured."}, "notes": ["The onsets share the error of HSE06's gap. In our tests on 80 compounds of Cu or Ag, HSE06 missed the measured gap by 0.35 eV on average, and was usually too narrow.", "The remaining notes are on the crystal's structure and ground state.", "r²SCAN+rVV10 puts Cu's and Ag's filled d levels too high, so such a compound's gap is typically 0.6 to 1.1 eV too narrow, and can close."], "caution": "Some of these results are doubtful; see the notes after them.", "structure": {"cell": {"a": 5.715, "c": 11.284}, "sites": [["Cu", "2a", 0, 0, 0], ["In", "2b", 0, 0, 0.5], ["Sn", "2c", 0, 0.5, 0.25], ["Se", "8g", 0.2154, 0.2548, 0.8693]], "relaxed_in": "r²SCAN+rVV10", "starting_structure": "a calculated one from the Materials Project"}, "values": {"refractive_index_at_long_wavelengths": 2.9, "electronic_permittivity": 8.41, "refractive_index_at_589_nm": 3.38, "refractive_index_at_589_nm_by_polarisation": {"across c": 3.31, "along c": 3.52}, "birefringence_at_long_wavelengths": 0.043, "birefringence_at_589_nm": 0.208, "abbe_number": null, "onset_of_direct_absorption_at_1_per_μm_eV": 1.29, "onset_above_band_gap_eV": 0.02, "onset_of_direct_absorption_at_10_per_μm_eV": 2.12, "direct_absorption_at_589_nm_per_μm": 9.6, "efficiency_of_an_ideal_solar_cell_0.5_μm_thick_by_direct_absorption_percent": 31.7}, "ground_state": {"method": "r²SCAN+rVV10", "program": "dft", "energy_above_hull_meV_per_atom": 14, "magnetic_order": "none"}, "notes_on_the_results": {"notes": ["Every transition is moved up by 0.66 eV, which makes the least direct gap 1.26 eV, as in HSE06. That is also its band gap.", "The transition across r²SCAN+rVV10's least direct gap, at Γ, is allowed: its Kane energy 2|p|²/m is 3.72 eV, as a mean over polarisations (5.6 across c and 0.00 along c). That is summed over the 2 transitions within about 0.03 eV of the lowest.", "Some polarisation reaches 1 per μm at 1.27 eV, and at 1.43 eV all of them do, a spread of 0.16 eV. By axis, it is first reached at 1.27 eV across c and 1.43 eV along c.", "Up to 8 eV, the mean ε₂, smoothed, has peaks of 6.5 at 2.5 eV, 6.9 at 3.3 eV and 9.6 at 5.8 eV.", "Light of 589 nm lies above the direct gap, so the index there is the real part of a complex one, which we haven't tested and which can change fast with the wavelength. The mean index doesn't rise from 656 nm to 486, where it is 3.25 and 2.95, so it has no Abbe number.", "Sunlight (AM1.5G) offers 36.9 mA/cm² above the band gap of 1.26 eV, of which a film 500 nm thick on a mirror, with no reflection at its front, absorbs 35.6. With only the radiative loss of a perfect absorber with that gap, a film's efficiency would be 31.7%. That is as uncertain as the absorption near the edge.", "The shift exceeds the gap that it corrects, so the strength of the absorption near the edge is uncertain.", "Spin–orbit coupling, which is left out, narrows the least direct gap by 0.10 eV, and may move the onsets by as much."]}, "run_times": {"this_property": ["HSE06 single point with band energies (7 atoms, 75 k-points, bands at 3 k-points): 22 s on 16 vCPUs (AMD EPYC).", "r²SCAN+rVV10 single point with independent-particle optics, 2 runs (7 atoms, 6×6×6 k-mesh): 35 s (1 k-point for the optics, 12 empty bands) and 3.0 min (34 empty bands) on 4 vCPUs (AMD EPYC).", "Together these used 20 vCPU-minutes."]}}